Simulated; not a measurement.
{"formula": "Sr2LaGaO5", "space_group": "Fmmm", "property": "lattice thermal conductivity", "of": {"temperature_K": 300}, "method": {"name": "harmonic phonons by finite displacements in r²SCAN", "program": "Our DFT code for the forces and phonopy 4.13 for the interpolation, with our own scripts for the force constants and sums", "known_error": "In our tests of r²SCAN, 11 of 136 crystals with a measured structure had an imaginary mode, and in 7 crystals whose lowest mode was at 20i to 73i cm⁻¹, VASP's lay within 9 cm⁻¹ of it."}, "notes": ["Wavevectors q are in the reciprocal axes of the conventional cell.", "The remaining notes are on the crystal's structure and ground state.", "The gap in r²SCAN is typically 20 to 30% too narrow, by our tests."], "values": {"conductivity_W_per_m_K": null}, "structure": {"cell": {"a": 9.583, "b": 9.702, "c": 11.353}, "sites": [["Sr", "8f", 0.25, 0.25, 0.25], ["Sr", "8g", 0.1734, 0, 0], ["La", "8h", 0, 0.3208, 0], ["Ga", "8i", 0, 0, 0.2486], ["O", "8e", 0.25, 0.25, 0], ["O", "16m", 0, 0.1474, 0.1463], ["O", "16n", 0.1429, 0, 0.356]], "relaxed_in": "r²SCAN", "starting_structure": "a calculated one from the Materials Project"}, "ground_state": {"method": "r²SCAN", "program": "our DFT code", "energy_above_hull_meV_per_atom": 4, "magnetic_order": "none"}, "notes_on_the_results": {"notes": ["No conductivity was calculated, since the Boltzmann equation needs every phonon to be real.", "There are imaginary modes at 2 of the 5 wavevectors that were calculated. The lowest calculated mode is 99i cm⁻¹ at the zone-boundary point q = (0, 0, 1). It has 100% of its kinetic energy on O. O moves furthest. So the crystal would distort at 0 K, unless zero-point motion prevents it. Heat can make such a structure stable, which harmonic phonons can't show."]}, "run_times": {"this_property": ["Our DFT code, r²SCAN single point, 19 runs (18 atoms, 4×4×4 k-mesh): 17 to 34 s each on 4 vCPUs (AMD EPYC), summing to 9.1 min.", "Our DFT code, r²SCAN single point, 56 runs (36 atoms, 32 k-points): 18 to 28 s each on 16 vCPUs (AMD EPYC), summing to 21 min.", "Our DFT code, r²SCAN DFPT permittivity and Born charges with their ground state (18 atoms, 32 k-points, further k-points of its own for the field's response): 13 s on 16 vCPUs (AMD EPYC).", "phonopy, phonon spectrum and thermal properties from given force constants (18 atoms): 5 s on 4 vCPUs (AMD EPYC).", "phonopy, phonon density of states from given force constants (18 atoms): 3 s on 4 vCPUs (AMD EPYC).", "Together these used 6.4 vCPU-hours."]}}